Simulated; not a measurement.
{"formula": "HfTe", "space_group": "P-6m2", "property": "optical response and colour of a metal", "method": {"name": "r²SCAN", "program": "dft", "known_error": "In our tests on 21 metals, its reflectance near 633 nm missed the measured one by 4 percentage points in the median, but by 19 to 28 in copper, TiN and AuAl₂, and in an earlier test by 38 in VN."}, "notes": ["The spectrum is that of independent particles, without local fields or spin–orbit coupling. The free electrons' damping isn't calculated, but taken as 0.1 eV. The transitions between bands are smeared by 0.1 eV, and their lifetimes, which would smooth peaks and dips, are left out.", "A reflectance is a flat surface's at normal incidence, and the colour is that of its mirror reflection in daylight. They and ε are means over polarisations. The film is free-standing and has that mean ε, and the sunlight is AM1.5G. The sphere is far smaller than the wavelength, and a value for a range is a mean over photon energy."], "caution": "Some of these results are doubtful; see the notes after them.", "structure": {"cell": {"a": 3.75, "c": 3.851}, "sites": [["Hf", "1a", 0, 0, 0], ["Te", "1d", "1/3", "2/3", 0.5]], "relaxed_in": "r²SCAN", "starting_structure": "a calculated one from the Alexandria database"}, "values": {"unscreened_plasma_energy_of_free_electrons_eV": null, "polarisation_of_plasmon_and_onset": "none, as they are those of the mean ε", "lowest_plasmon_eV": null, "interband_onset_eV": null, "reflectance_percent": {"450 nm": 46, "550 nm": 43, "633 nm": 46, "650 nm": 46}, "permittivity_at_633_nm": {"ε1": 7.9, "ε2": 16}, "interband_ε2": {"0.5 eV": 23, "0.75 eV": 19, "1 eV": 18, "1.25 eV": 20, "1.5 eV": 24, "2 eV": 16, "3 eV": 14, "5 eV": 14}, "colour_CIELAB": {"L*": 72, "a*": 2, "b*": -2, "C*": 2}, "sunlight_absorbed_by_an_opaque_piece_percent": 52, "daylight_through_a_10_nm_film_percent": 29, "width_of_hyperbolic_range_eV": 0.0, "absorption_of_a_small_sphere_in_water_um2_per_um3": {"400 to 700 nm": 12, "700 to 1350 nm": 3.8}, "mean_interband_ε2_from_800_to_2500_nm": 20}, "ground_state": {"method": "r²SCAN", "program": "dft", "energy_above_hull_meV_per_atom": 42, "magnetic_order": "none"}, "notes_on_the_results": {"notes": ["In this method it is a semimetal, whose few free carriers depend on how the Fermi level is smeared. Their plasma energy comes out about 0.9 eV (0.8 across c and 1.0 along c), which is too rough to count as a value, and the plasmon gets none either.", "Up to 8 eV, the mean ε₂ of the transitions between bands has local peaks of 24 at 1.5 eV, 18 at 2.6 eV and 15 at 4.9 eV. It is already over 1 at 0.3 eV, the lowest energy that is looked at, so no onset is given.", "At 633 nm, depending on the polarisation, it reflects 47% across c and 43% along c, a contrast of 4 points.", "Between 0.5 and 5 eV, a small sphere of it in water absorbs with its most prominent peak at 3.44 eV, where its cross-section for each volume is 25 μm² per μm³ and ε is 3.1 + 9.1i for the polarisation that absorbs most. By 5 eV that cross-section has risen further, to 35. The sphere's plasmon needs ε₁ near −3.5 and a small ε₂.", "From 4.91 eV to 5.66 eV, ε₁ is negative for one polarisation and positive for another, and that is the widest of several such stretches. But to count as hyperbolic it has to be larger in size than ε₂ in both, and no such range is 0.05 eV wide. Within that stretch it comes nearest at 5.07 eV, where ε is 1.4 + 13i across c and −1.3 + 13i along c.", "The remaining notes are on the crystal's structure and ground state.", "Another structure of this formula, one from Alexandria in space group P4/nmm, lies 14 meV per atom below the crystal.", "Spin–orbit coupling takes the ground state's density of states at the Fermi level from 0.09 to 0.11 per eV per atom."]}, "run_times": {"this_property": ["r²SCAN single point with independent-particle optics (2 atoms, 1,584 k-points, 19 empty bands): 11 min on 4 vCPUs (AMD EPYC)."]}}